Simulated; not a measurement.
{"formula": "Tl2ScSbTe4", "space_group": "P2/m", "property": "Mössbauer parameters", "of": {"nucleus": "121Sb"}, "method": {"name": "r²SCAN+rVV10", "program": "dft", "known_error": "In our tests its isomer shifts missed 16 measured ones by 0.5 mm/s on average, and its quadrupole couplings missed 83 measured ones of various elements, three of them Sb's, by 10% in the median."}, "notes": ["The parameters are for atoms at rest. Velocities are for the γ ray of 37.13 keV. The coupling is eQVzz, for the ground level's tabulated quadrupole moment Q of −543 mb (Stone, IAEA, INDC(NDS)-0833, 2021).", "The isomer shift is against InSb, from the density at the nucleus by a straight line that is fitted to the measured shifts of 16 sites. In our tests that line put InSb itself at +0.47 mm/s, and not at zero. How well it ranks similar crystals hasn't been tested.", "Spin–orbit coupling is left out, which can move the gradients at and beside Tl, Sb and Te. In our tests it moved some heavy elements' by next to nothing, and Bi's in Bi₂Se₃ by over half.", "The remaining notes are on the crystal's structure and ground state.", "Without spin–orbit coupling, a narrow gap in r²SCAN+rVV10 of a compound of Sb, Te, Hg or Tl can be too wide as well as too narrow.", "With spin–orbit coupling a gap in r²SCAN+rVV10 is usually too narrow, so it needn't be nearer the real one than the gap without."], "values": {"sites": {"Sb": {"isomer_shift_mm_per_s": -6.52, "quadrupole_coupling_mm_per_s": -1.23, "Vzz_1e21_V_per_m2": 2.79, "asymmetry": 0.69, "Vzz_axis": "at 44° to its shortest bond (to Te)"}}}, "structure": {"cell": {"a": 7.55, "b": 4.325, "c": 8.307, "beta": 107.36}, "sites": [["Tl", "1a", 0, 0, 0], ["Tl", "1e", 0.5, 0.5, 0], ["Sc", "1f", 0, 0.5, 0.5], ["Sb", "1g", 0.5, 0, 0.5], ["Te", "2m", 0.2272, 0, 0.7069], ["Te", "2n", 0.2516, 0.5, 0.2875]], "relaxed_in": "r²SCAN+rVV10", "starting_structure": "a calculated one from the Alexandria database"}, "ground_state": {"method": "r²SCAN+rVV10", "program": "dft", "energy_above_hull_meV_per_atom": 2, "magnetic_order": "none"}, "notes_on_the_results": {"notes": ["By Löwdin's projections, Sb's valence shell holds 1.93 s and 2.66 p electrons, of which the p orbital along the axis of Vzz holds 0.87 electrons, and the two across it 0.90 each on average. These counts move charge from anions to cations, so they compare only between sites with like neighbours, and to about 0.03 electron. In our tests an imbalance of under 0.2 electron followed the gradient poorly. In a few test crystals an s electron was worth about −19 mm/s of shift, and a p electron +1."]}, "run_times": {"this_property": ["r²SCAN+rVV10 single point with electric field gradients (8 atoms, 144 k-points): 26 s on 4 vCPUs (Intel Xeon).", "r²SCAN+rVV10 single point (8 atoms, 144 k-points): 62 s on 4 vCPUs (Intel Xeon).", "Together these used 5.9 vCPU-minutes."]}}